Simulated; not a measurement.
{"formula": "LiTlTcBr6", "space_group": "P-31c", "property": "band gap", "method": {"name": "HSE06, without phonons or spin–orbit coupling", "program": "dft", "known_error": "In our one test on a magnet of a 4d or 5d metal HSE06's gap was about 2 eV wider than the measured one, and in 44 magnetic insulators of 3d metals it missed by 0.7 eV on average."}, "notes": ["Whether the gap is direct is judged in the zone of the magnetic cell, which is twice as large as the crystal's primitive cell and folds its bands.", "Spin–orbit coupling, which is left out, may change this gap.", "The remaining notes are on the crystal's structure and ground state.", "r²SCAN+rVV10 can choose the wrong magnetic order, or give one to a crystal that really has none."], "structure": {"cell": {"a": 6.786, "c": 13.854}, "sites": [["Li", "2c", "1/3", "2/3", 0.25], ["Tl", "2b", 0, 0, 0], ["Tc", "2d", "2/3", "1/3", 0.25], ["Br", "12i", 0.0189, 0.3791, 0.644]], "relaxed_in": "r²SCAN+rVV10", "starting_structure": "a calculated one from the Alexandria database"}, "values": {"band_gap_eV": 2.0, "gap_type": "direct", "least_direct_gap_eV": 2.0, "band_gap_with_spin_orbit_eV": null}, "ground_state": {"method": "r²SCAN+rVV10", "program": "dft", "energy_above_hull_meV_per_atom": 60, "band_gap_eV": 1.38, "band_gap_with_spin_orbit_eV": 1.32, "magnetic_order": "antiferromagnetic"}, "notes_on_the_results": {"notes": ["HSE06 with spin–orbit coupling isn't set up here for magnets. The change that the coupling makes in r²SCAN+rVV10 would leave a gap of 1.95 eV, but what it does to this partly filled shell there needn't hold in HSE06."]}, "run_times": {"this_property": ["HSE06 single point with band energies (36 atoms, 6 k-points, bands at 7 k-points, spin-polarised): 3.0 min on 32 vCPUs (Intel Xeon)."]}}